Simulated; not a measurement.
{"formula": "AuAlCr4S8", "space_group": "F-43m", "property": "Mössbauer parameters", "of": {"nucleus": "197Au"}, "method": {"name": "r²SCAN", "program": "dft", "known_error": "Those of linear gold(I) were 11 to 38% too small, and those of square-planar gold(III) up to 1.9 mm/s off, most of all where the measured one is near zero. These runs use the DFT code's usual PAW data, as the ground state did."}, "notes": ["The hyperfine field rests on the calculated magnetic order, leaves out its orbital and dipolar parts, which can be as large, and isn't given as a value. It has hardly been tested at this nucleus, and may be several times off.", "Spin–orbit coupling is left out, which can move the gradients at and beside Au. In our tests it moved some heavy elements' by next to nothing, and Bi's in Bi₂Se₃ by over half.", "The gradients are those of the magnetic state, whose order, uneven filling of the orbitals or slight distortion can give a site a gradient or an asymmetry that the structure's symmetry forbids.", "The line was fitted to shifts from −1.47 to +2.45 mm/s, so one outside that range may be further off.", "The remaining notes are on the crystal's structure and ground state.", "r²SCAN can choose the wrong magnetic order, or give one to a crystal that really has none."], "caution": "The crystal's structure or ground state is in some doubt; see the notes after the results.", "structure": {"cell": {"a": 10.063}, "sites": [["Au", "4a", 0, 0, 0], ["Al", "4c", 0.25, 0.25, 0.25], ["Cr", "16e", 0.6276, 0.6276, 0.6276], ["S", "16e", 0.3817, 0.3817, 0.3817], ["S", "16e", 0.8614, 0.8614, 0.8614]], "relaxed_in": "r²SCAN", "starting_structure": "a guess, made by putting other elements into another crystal's structure, and relaxing or resizing it with learned potentials"}, "values": {"sites": {"Au": {"isomer_shift_mm_per_s": null, "quadrupole_splitting_mm_per_s": 0.08, "Vzz_1e21_V_per_m2": 0.71, "asymmetry": 0, "Vzz_axis": "along ⟨100⟩", "contact_hyperfine_field_T": null}}}, "ground_state": {"method": "r²SCAN", "program": "dft", "energy_above_hull_meV_per_atom": 12, "magnetic_order": "antiferromagnetic"}, "notes_on_the_results": {"notes": ["The parameters are for atoms at rest. Velocities are for the γ ray of 77.3 keV. The splitting has the sign of eQVzz, for the ground level's tabulated quadrupole moment Q of +547 mb (Stone, IAEA, INDC(NDS)-0833, 2021).", "At Au the isomer shift comes out as −1.53 mm/s.", "At Au the calculation gives a contact hyperfine field of zero.", "By Löwdin's projections in the DFT code, Au's d orbitals hold 9.69 electrons, and dxy + dx²−y² − (dxz + dyz)/2 − dz² is 0.00, with z along the axis of Vzz. These counts move charge from anions to cations, so they compare only between sites with like neighbours, and to about 0.03 electron. A positive imbalance makes Vzz more positive, but uneven p orbitals, which aren't counted, often outweigh it.", "The isomer shift is against a source in Pt, from the density at the nucleus by a straight line that is fitted to the measured shifts of 12 sites. It misses those by nearly a fifth of their range, so the shift isn't given as a value.", "The structure's symmetry would allow no gradient at Au, but the magnetic order, or a distortion too slight to be shown, breaks that symmetry.", "The remaining notes are on the crystal's structure and ground state.", "In its magnetic order, a distortion strains the crystal by up to 0.3%, which is averaged out in the structure that is given.", "Without a U, the gap in r²SCAN of a compound with moments on an open d shell can be several times too narrow."]}, "run_times": {"this_property": ["r²SCAN single point with electric field gradients (28 atoms, 108 k-points, spin-polarised): 2.6 min on 4 vCPUs (Intel Xeon).", "r²SCAN single point (28 atoms, 108 k-points, spin-polarised): 77 s on 16 vCPUs (AMD EPYC).", "Together these used 31 vCPU-minutes."]}}